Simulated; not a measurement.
{"formula": "Rb2TlBaBr5", "space_group": "Cmc2_1", "property": "relaxed structure and formation energy", "method": {"name": "r²SCAN+rVV10", "program": "our DFT code"}, "notes": ["A learned potential took the relaxation's first steps, and DFT finished it. No distortion of lower symmetry was looked for, except any that an order of spins or orbitals brings, so the crystal may be unstable against one.", "The values with spin–orbit coupling rest on a further run, with no atom moved. All the others leave it out. In our tests on six compounds, our DFT code and VASP differed by 0.01 eV per atom on average in the coupling's effect on the formation energy.", "The hull is built from a list of measured and predicted phases of these elements, in the same method. Most of those were relaxed by a learned potential and then loosely by DFT, which in a few left the potential's cell as it was.", "Without spin–orbit coupling, which lowers free atoms of Tl, Pb, Bi and Po, the cohesive energy is too high.", "A label such as Rb1 counts that element's sites, in the structure's order.", "Our list of phases has no other structure of this formula, so none was compared.", "Without spin–orbit coupling, the gap in r²SCAN+rVV10 of a halide of Tl or Pb is typically about 10% too narrow.", "With spin–orbit coupling a gap in r²SCAN+rVV10 is usually too narrow, so it needn't be nearer the real one than the gap without."], "caution": "Some of these results are doubtful; see the notes after them.", "structure": {"cell": {"a": 4.785, "b": 20.09, "c": 15.02}, "sites": [["Rb", "4a", 0, 0.0886, 0], ["Rb", "4a", 0, 0.1296, 0.3658], ["Tl", "4a", 0, 0.4597, 0.2123], ["Ba", "4a", 0, 0.2244, 0.6428], ["Br", "4a", 0, 0.0744, 0.5856], ["Br", "4a", 0, 0.2634, 0.9979], ["Br", "4a", 0, 0.2986, 0.283], ["Br", "4a", 0, 0.3803, 0.6734], ["Br", "4a", 0, 0.4922, 0.9079]], "relaxed_in": "r²SCAN+rVV10", "before_relaxation": {"source": "a calculated one from the Alexandria database", "space_group": "Cmc2_1", "cell": {"a": 4.913, "b": 20.418, "c": 16.088}, "sites": [["Rb", "4a", 0, 0.0735, 0], ["Rb", "4a", 0, 0.1277, 0.3588], ["Tl", "4a", 0, 0.4472, 0.205], ["Ba", "4a", 0, 0.2392, 0.6207], ["Br", "4a", 0, 0.0854, 0.5803], ["Br", "4a", 0, 0.2481, 0.9865], ["Br", "4a", 0, 0.2812, 0.2505], ["Br", "4a", 0, 0.3937, 0.6569], ["Br", "4a", 0, 0.4932, 0.8884]]}}, "values": {"formation_energy_eV_per_atom": -1.862, "energy_above_hull_meV_per_atom": 87, "cohesive_energy_eV_per_atom": 3.38, "band_gap_eV": 3.31, "gap_is_direct": true, "least_direct_gap_eV": 3.31, "density_g_per_cm3": 4.2, "volume_Å3_per_atom": 40.11, "magnetic_order": "none", "formation_energy_with_spin_orbit_eV_per_atom": -1.842, "band_gap_with_spin_orbit_eV": 3.12, "least_direct_gap_with_spin_orbit_eV": 3.12, "dimensions_of_bonding": 3, "is_polar": true, "nearest_neighbours_Å": {"Tl–Br": 3.09, "Ba–Br": 3.13, "Rb–Br": 3.37}, "neighbours": {"Rb1": "6 Br at 3.37 to 3.59 Å", "Rb2": "8 Br at 3.48 to 3.78 Å", "Tl": "5 Br at 3.09 to 3.41 Å [distorted TlBr₅ trigonal bipyramid]", "Ba": "6 Br at 3.13 to 3.24 Å [BaBr₆ octahedron, angles 84 to 96°]", "Br1": "2 Tl at 3.13 Å, 1 Ba at 3.13 Å and 2 Rb at 3.48 and 3.52 Å", "Br2": "2 Ba at 3.24 Å and 3 Rb (1 at 3.51 and 2 at 3.78 Å)", "Br3": "2 Ba at 3.22 Å, 1 Tl at 3.41 Å and 1 Rb at 3.62 Å", "Br4": "1 Ba at 3.16 Å, 1 Tl at 3.27 Å and 4 Rb (2 at 3.59 and 2 at 3.76 Å)", "Br5": "1 Tl at 3.09 Å and 4 Rb (2 at 3.37 and 2 at 3.48 Å)"}, "lowest_mixture_of_other_formulas": [{"formula": "Rb2BaBr4", "space_group": "I-42d", "share_of_atoms": 0.778, "formation_energy_eV_per_atom": -2.233, "structure_is_from": "the Materials Project"}, {"formula": "TlBr", "space_group": "Pm-3m", "share_of_atoms": 0.222, "formation_energy_eV_per_atom": -0.954, "structure_is_from": "the Materials Project"}], "energy_above_that_mixture_meV_per_atom": 87}, "notes_on_the_results": {"notes": ["The crystal's relaxation moved far from the starting structure.", "Through its 5 Br, Tl shares edges with 2 Ba, and corners with 2 Tl (Tl–Br–Tl 100°) and 1 Ba. Through its 6 Br, Ba shares edges with 2 Tl and 2 Ba, and a corner with 1 Tl. That count leaves out Rb.", "The formation energy is relative to bcc Rb, hcp Tl, bcc Ba and solid Br₂.", "No moments survive from a start with parallel spins.", "The band gap is direct, at the zone-boundary point k = (0.5, 0.5, 0). Here k is in the reciprocal axes of the conventional cell."], "on_the_method": {"known_error": "On compounds with a large volume per atom in our tests, it missed measured formation enthalpies by 0.06 eV per atom and volumes by 1.7% on average. Its competing phases and elements may have used any of our builds. Put on one zero, their energies agreed within 0.13 meV per atom in nine of ten, but about one magnetic run in fifty ended in another state."}}, "run_times": {"relaxation_and_ground_state": ["The learned potential PET-MAD, first guess at the structure, which DFT may not use (18 atoms): 9 s on 4 vCPUs (AMD EPYC).", "Our DFT code, r²SCAN+rVV10 single point (18 atoms, 20 k-points, spin-polarised): 21 s on 16 vCPUs (Intel Xeon).", "Our DFT code, r²SCAN+rVV10 single point (18 atoms, 10 k-points): 30 s on 4 vCPUs (Intel Xeon).", "Our DFT code, r²SCAN+rVV10 relaxation, 2 runs (18 atoms): 24 s (81 k-points, 2 steps) and 37 s (20 k-points, 8 steps) on 16 vCPUs (Intel Xeon).", "Our DFT code, r²SCAN+rVV10 single point with band energies (18 atoms, 20 k-points, bands at 27 k-points): 24 s on 16 vCPUs (Intel Xeon).", "Our DFT code, r²SCAN+rVV10 single point with band energies (18 atoms, 20 k-points, bands at 5 k-points): 32 s on 4 vCPUs (Intel Xeon).", "Our DFT code, r²SCAN+rVV10+SOC single point with band energies, 2 runs (18 atoms, 10 k-points): 31 s (bands at 9 k-points) and 32 s (with a search for the band edges over many further k-points) on 16 vCPUs (Intel Xeon).", "Together these used 50 vCPU-minutes."]}}